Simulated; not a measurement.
{"formula": "C4H3Br3N2", "space_group": "P-1", "property": "relaxed structure and formation energy", "method": {"name": "r²SCAN+rVV10", "program": "dft", "known_error": "On molecular and organic crystals with hydrogen in our tests, none with a Hubbard U, it put 14 formation energies 0.1 eV per atom below their measured enthalpies, and made volumes 5% too small, on average. Its competing phases and elements may have used any of our builds. Put on one zero, their energies agreed within 0.13 meV per atom in nine of ten, but about one magnetic run in fifty ended in another state."}, "notes": ["The hull is built from a list of measured and predicted phases of these elements, in the same method. Most of those were relaxed by a learned potential and then loosely by DFT, which in a few left the potential's cell as it was.", "The formation energy leaves out zero-point energy, which matters with so much hydrogen.", "The cohesive energy is relative to free atoms, and not to free molecules.", "An organic compound can lie far above the hull and still keep, since its bonds change only over high barriers.", "The groups are judged by their atoms' distances, and leave out bonds to metals.", "A label such as C1 counts that element's sites, in the structure's order.", "The formation energy is relative to graphite, H₂ molecules, N₂ molecules and solid Br₂.", "In a crystal of molecules, the gap in r²SCAN+rVV10 was typically 35 to 45% narrower than by G₀W₀ in our tests."], "values": {"formation_energy_eV_per_atom": 0.067, "energy_above_hull_meV_per_atom": 306, "cohesive_energy_eV_per_atom": 4.26, "band_gap_eV": 3.51, "gap_is_direct": true, "least_direct_gap_eV": 3.51, "density_g_per_cm3": 2.88, "volume_Å3_per_atom": 15.29, "magnetic_order": "none", "covalent_groups_of_non_metals_per_formula_unit": {"C4H3Br3N2": 1}, "dimensions_of_bonding": 0, "is_polar": false, "nearest_neighbours_Å": {"C–H": 1.09, "C–N": 1.32, "C–Br": 1.85}, "neighbours": {"C1, C3, C6 and C7": "1 N at 1.36 to 1.38 Å, 1 C at 1.37 Å (N–C–C 106 to 111°) and 1 Br at 1.85 to 1.87 Å", "C2 and C5": "2 N at 1.32 to 1.36 Å (113 to 114° apart) and 1 Br at 1.86 Å", "C4 and C8": "3 H at 1.09 Å and 1 N at 1.45 Å", "H1, H2, H3, H4, H5 and H6": "1 C at 1.09 Å", "N1 and N3": "3 C at 1.36 to 1.45 Å", "N2 and N4": "2 C at 1.32 to 1.36 Å (104 to 105° apart)", "Br1, Br2, Br3, Br4, Br5 and Br6": "1 C at 1.85 to 1.87 Å"}, "lowest_mixture_of_other_formulas": [{"formula": "NH4Br3", "space_group": "Pnma", "share_of_atoms": 0.5, "formation_energy_eV_per_atom": -0.467, "structure_is_by_analogy": true}, {"formula": "C", "share_of_atoms": 0.333}, {"formula": "N2", "space_group": "P4_2/mnm", "share_of_atoms": 0.104, "formation_energy_eV_per_atom": -0.047, "structure_is_from": "the Materials Project"}, {"formula": "Br2", "share_of_atoms": 0.062}], "energy_above_that_mixture_meV_per_atom": 306}, "measured": ["The calculation began from the structure of COD 8102529 (Peppel and Köckerling, Zeitschrift für Kristallographie - New Crystal Structures 224, 597, 2009).", "Measured: volume 15.91 Å³/atom (173 K, diffraction)."], "structure": {"cell": {"a": 6.775, "b": 6.987, "c": 15.949, "alpha": 78.2, "beta": 83.35, "gamma": 89.29}, "sites": [["C", "2i", 0.0223, 0.2005, 0.1035], ["C", "2i", 0.0468, 0.2659, 0.9675], ["C", "2i", 0.1683, 0.7878, 0.9175], ["C", "2i", 0.1953, 0.685, 0.6139], ["C", "2i", 0.2379, 0.4098, 0.5326], ["C", "2i", 0.2711, 0.7049, 0.4537], ["C", "2i", 0.2955, 0.5667, 0.4036], ["C", "2i", 0.3124, 0.7181, 0.0608], ["H", "2i", 0.0924, 0.8055, 0.6012], ["H", "2i", 0.1282, 0.5732, 0.6669], ["H", "2i", 0.2994, 0.825, 0.1023], ["H", "2i", 0.3339, 0.7381, 0.6302], ["H", "2i", 0.4536, 0.74, 0.0198], ["H", "2i", 0.305, 0.5698, 0.0996], ["N", "2i", 0.1517, 0.7451, 0.0066], ["N", "2i", 0.1566, 0.234, 0.0316], ["N", "2i", 0.2326, 0.6012, 0.5377], ["N", "2i", 0.2749, 0.383, 0.4531], ["Br", "2i", 0.096, 0.1423, 0.2151], ["Br", "2i", 0.148, 0.3179, 0.8514], ["Br", "2i", 0.1955, 0.2108, 0.6304], ["Br", "2i", 0.2823, 0.9759, 0.4296], ["Br", "2i", 0.3472, 0.6084, 0.284], ["Br", "2i", 0.4094, 0.8205, 0.8485]], "relaxed_in": "r²SCAN+rVV10", "before_relaxation": {"source": "a measured one from the Crystallography Open Database", "space_group": "P-1", "cell": {"a": 6.907, "b": 7.081, "c": 16.105, "alpha": 78.09, "beta": 82.47, "gamma": 89.78}, "sites": [["C", "2i", 0.0218, 0.1994, 0.1036], ["C", "2i", 0.0463, 0.2657, 0.9684], ["C", "2i", 0.163, 0.7904, 0.9153], ["C", "2i", 0.1989, 0.6862, 0.6136], ["C", "2i", 0.2379, 0.4171, 0.5309], ["C", "2i", 0.2749, 0.7081, 0.4523], ["C", "2i", 0.2972, 0.5742, 0.4032], ["C", "2i", 0.3222, 0.7201, 0.0571], ["H", "2i", 0.0842, 0.7679, 0.6105], ["H", "2i", 0.1751, 0.5805, 0.664], ["H", "2i", 0.2722, 0.6899, 0.1183], ["H", "2i", 0.3129, 0.7635, 0.6182], ["H", "2i", 0.4013, 0.8398, 0.0439], ["H", "2i", 0.4029, 0.6143, 0.0427], ["N", "2i", 0.1475, 0.7462, 0.0039], ["N", "2i", 0.1556, 0.2348, 0.031], ["N", "2i", 0.2357, 0.606, 0.5359], ["N", "2i", 0.2748, 0.3897, 0.452], ["Br", "2i", 0.0957, 0.1423, 0.2132], ["Br", "2i", 0.1469, 0.3184, 0.8533], ["Br", "2i", 0.1923, 0.2209, 0.6281], ["Br", "2i", 0.2857, 0.977, 0.4269], ["Br", "2i", 0.3495, 0.6157, 0.2842], ["Br", "2i", 0.4007, 0.823, 0.8458]]}}, "notes_on_the_results": {"notes": ["DFT reaches this structure both by itself and after a learned potential has taken the relaxation's first steps. No distortion of lower symmetry was looked for, except any that an order of spins or orbitals brings, so the crystal may be unstable against one.", "The strongest bonds, judged by their lengths, form separate C₄H₃N₂Br₃ groups, and the shortest contact between those is H–N at 2.67 Å. Between atoms other than H it is N–Br at 2.94 Å.", "No moments survive from a start with parallel spins.", "The band gap is direct, at the zone-boundary point k = (0, 0.5, 0.5). The valence bands are as high at the zone-boundary point k = (0, 0.5, 0), to within 0.01 eV. Here k is in the reciprocal axes of the conventional cell."]}, "run_times": {"relaxation_and_ground_state": ["The learned potential PET-MAD, first guess at the structure, which DFT may not use (48 atoms): 23 s on 4 vCPUs (Intel Xeon).", "r²SCAN+rVV10 single point, 2 runs (48 atoms, 16 k-points, spin-polarised): 32 to 34 s each on 16 vCPUs (Intel Xeon).", "r²SCAN+rVV10 relaxation, 3 runs (48 atoms): from 20 s (9 k-points, 11 steps) to 58 s (16 k-points, 15 steps) on 16 vCPUs (Intel Xeon), summing to 1.9 min.", "r²SCAN+rVV10 single point with band energies, 2 runs (48 atoms, 16 k-points): 10 s (bands at 14 k-points) and 39 s (bands at 60 k-points) on 16 vCPUs (Intel Xeon).", "Together these used 63 vCPU-minutes."]}}